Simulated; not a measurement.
{"formula": "Sr2NiPdAl4", "space_group": "Amm2", "property": "Bader charges", "method": {"name": "r²SCAN, with Bader's analysis of the density", "program": "our DFT code", "known_error": "In our tests on over 100 crystals, our DFT code's and VASP's mean charges of an element differed by 0.01 e in the median, and by about 0.3 e at most, in perchlorates, where our DFT code's match a calculation with all the electrons."}, "notes": ["Sites are numbered by element in the order of the structure's list, and are given only where an element's atoms differ by 0.05 e or more.", "A Bader charge is not an oxidation state: in a salt it's usually smaller, and in an alloy it also counts how the atoms share the space.", "Our own script averages the atoms' charges, and gives any maximum of the density on a bond between two like atoms of a non-metal or metalloid to those atoms.", "Electrons between the atoms, as in an electride, count as an atom's unless the density has a maximum there."], "structure": {"cell": {"a": 7.307, "b": 4.172, "c": 11.383}, "sites": [["Sr", "2a", 0, 0, 0], ["Sr", "2b", 0.5, 0, 0.088], ["Ni", "2a", 0, 0, 0.2657], ["Pd", "2b", 0.5, 0, 0.8193], ["Al", "4c", 0.1788, 0, 0.7262], ["Al", "4c", 0.301, 0, 0.3577]], "relaxed_in": "r²SCAN", "starting_structure": "a calculated one from the Open Quantum Materials Database"}, "values": {"mean_charges_e": {"Sr": 1.32, "Ni": -2.85, "Pd": -2.92, "Al": 0.78}, "charges_of_unlike_sites_e": {"Al1": 0.75, "Al2": 0.82}, "mean_basin_volumes_Å3": {"Sr": 20.5, "Ni": 29.0, "Pd": 33.5, "Al": 17.5}}, "ground_state": {"method": "r²SCAN", "program": "our DFT code", "energy_above_hull_meV_per_atom": 10, "magnetic_order": "none"}, "run_times": {"this_property": ["Our DFT code, r²SCAN single point with Bader charges (8 atoms, 540 k-points): 37 s on 4 vCPUs (AMD EPYC)."]}}